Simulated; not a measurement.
{"formula": "La2PdO4", "space_group": "P4/ncc", "property": "spin–orbit splittings at the band edges", "method": {"name": "r²SCAN with spin–orbit coupling", "program": "dft", "known_error": "In our tests on 11 semiconductors with no atom heavier than tellurium, r²SCAN's split-off energies were typically 5% under the measured ones (in Carrier and Wei, arXiv:cond-mat/0403409), while its gaps are usually too narrow, and its spin splittings have had only one test against measurement (Sakano et al., arXiv:1205.3005)."}, "notes": ["The bands, and so the gap, were made self-consistent with spin–orbit coupling, with no atom moved.", "The crystal has an inversion, which with time reversal keeps every level twofold, so no band's spins are split.", "Coordinates of k are in the reciprocal axes of the conventional cell.", "The remaining notes are on the crystal's structure and ground state.", "In our tests on compounds of Rh, Ir, Pd, Pt or Au with oxygen or a halogen, the gap in r²SCAN was typically 30 to 50% narrower than HSE06's, which may itself be too wide."], "caution": "The crystal's structure or ground state is in some doubt; see the notes after the results.", "values": {"r²SCAN_gap_without_the_coupling_eV": 1.93, "r²SCAN_gap_with_the_coupling_eV": 1.9, "valence_top_at": "Γ", "conduction_bottom_at": "near k = (0, 0, 0.25)", "valence_spin_splitting_meV": 0, "valence_spin_splitting_coefficient_α_eV_Å": 0, "conduction_spin_splitting_meV": 0, "conduction_spin_splitting_coefficient_α_eV_Å": 0}, "structure": {"origin_choice": 2, "cell": {"a": 8.177, "c": 6.742}, "sites": [["La", "8f", 0.0708, 0.9292, 0.25], ["Pd", "4c", 0.25, 0.25, 0.062], ["O", "16g", 0.0091, 0.1796, 0.0735]], "relaxed_in": "r²SCAN", "starting_structure": "a calculated one from the Open Quantum Materials Database"}, "ground_state": {"method": "r²SCAN", "program": "dft", "energy_above_hull_meV_per_atom": 38, "magnetic_order": "none"}, "notes_on_the_results": {"notes": ["Without the coupling, neither edge is a threefold level that lies clear of the other bands, so no split-off energy is given.", "The remaining notes are on the crystal's structure and ground state.", "Another structure of this formula, one from Alexandria in space group Cmce, lies 13 meV per atom below the crystal."]}, "run_times": {"this_property": ["r²SCAN+SOC single point with band energies (28 atoms, 24 k-points, with a search for the band edges over many further k-points): 28 s on 16 vCPUs (AMD EPYC)."]}}